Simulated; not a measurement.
{"film": "RuAl", "face": "RuAl(110)", "precursor": "Ru(CO)5", "co_reactants": ["Al(CH3)2Cl", "H2"], "about": "A calculated cycle of thermal atomic layer deposition (ALD), in growth on one face of the film itself, so it says nothing of nucleation on another material. Its values are calculated, and use a measurement only where they say so. The precursor and the process may never have been tried, and volatility wasn't calculated. * marks an adsorbed species, (g) a gas and (s) a solid. Formulas show which atoms are joined, and no multiple bonds.", "caveat": "In rev-vdW-DF2's tests of this slab with Cl, CO and an adatom, a finer k-mesh than the energies' moved an energy of adsorption by up to 0.007 eV (0.4%), a wider cell (where the site was the same) by 0.01 eV (0.6%), and more held layers by 0.05 eV (2.7%), where the percentages are of those energies' mean size. The clean slab has no moment in rev-vdW-DF2, but r²SCAN+rVV10 has a magnetic state that is 1 meV an atom lower, which isn't used.", "series": ["Thermal ALD on RuAl(110) with Al(CH3)2Cl and then H2, in which the metal's precursor changes", "Thermal ALD on RuAl(110) from Ru(CO)5, in which the co-reactant changes", "Thermal ALD from Ru(CO)5 and Al(CH3)2Cl and then H2, in which the film or its face changes"], "conditions": "Ru(CO)5 at 10 Pa for 2 s, then Al(CH3)2Cl at 100 Pa for 10 s, then H2 at 100 Pa for 10 s, each followed by 5 s in vacuum. Single Al(CH3)2Cl units are in equilibrium with larger molecules, which are taken to land as such units with no barrier.", "method": {"slab": "The slab was cut from the crystal at rev-vdW-DF2's lattice (a = 2.993 Å), and is 6.3 Å thick, with its lowest 50% of atoms held and Al and Ru outermost. In rev-vdW-DF2 its surface energy is 42% above that of the lowest face that was tried, (100), at chemical potentials midway between those of the film's equilibria with its two neighbouring solids.", "dft": "Plane-wave PAW DFT in our DFT code. Each adsorbed fragment and each step was calculated alone on a slab about 11 to 14 Å wide. Learned potentials proposed poses and paths, and rev-vdW-DF2 gave the structures and the adsorbates' harmonic vibrations. r²SCAN+rVV10, optB88-vdW and RPBE are single points on those. optB88-vdW is close kin to rev-vdW-DF2, so their agreement shows little. RPBE has no dispersion, and can leave a molecule unbound on those structures, which acts as a false barrier to its landing, so its kinetics means little for bulky precursors. r²SCAN+rVV10 would make this slab a magnet, so for states with a moment it ran without spin, and rev-vdW-DF2's change with spin was added. ", "network": "The steps were listed by rule: the loss of each ligand, the scissions of small fragments, chosen transfers of H and of ligands, and the ways to volatile products. A step outside that list may be faster. A metal complex or silane that any of our cycles doses is taken only in the pose in which it lands, even where a step makes it on the face. Some have a form that is lower by 0.2 to about 2 eV, so such a step can be far too slow. No step here joins C* to C2*, which can matter. The co-reactant by itself runs on all this cycle's steps, which depend on the precursor's ligands, so its own deposit, and whether growth counts as self-limited, can differ greatly between cycles on one face.", "rates": "Harmonic transition-state theory, on the adsorbates' own modes less a saddle's lowest, with those under 50 cm⁻¹ raised to that, and ideal gases with their full entropy. There's no tunnelling, and equivalent paths count once. Diffusion and a molecule's landing in its adsorbed state are assumed to have no barrier. An atom joins or leaves a solid, with no barrier, as a bare adatom. On a flat face a lone one usually lies well above the solid, so the last ligand may leave more easily at a real step or island. A metal atom can also do so with one of the face's O, as at a kink, and in a further run with one halogen. Either can give etching, which may or may not be real. Where DFT's layers of a compound film's own elements, or of Al or Zn, gather into islands, atoms also pass straight between those and the solids, which can speed etching as well as growth, though a step's values are a lone adatom's. Other atoms first have to leave theirs.", "simulation": "Our own mean-field rate equations, with 15 sites a nm² and nothing fitted to measurements, ran from the clean face for up to 100 cycles. Residues can go on building up for thousands, so even a growth that isn't marked as still changing may later fall, or stop. By-products never return, one with a metal, Si or B but no C or H leaves no faster than its vapour pressure in that functional allows (where it isn't also a reactant, and the calculated solids and 100 Pa of O2 can make it up; RPBE's is often many powers of ten above the others', and can give false etching), and the face keeps its structure. In a cycle, residues stay on top and block the face, and a solid that their chemical potentials favour is only noted. The precursor was also run by itself, on the steps that all its cycles on this face share, and once more with its metal's carbides, nitrides, oxides and phosphides free to grow and one atomic layer of the film within reach. Any carbon of its own can also become graphite, with no barrier, in a third such run, and in no other. In those three its own O, and its N except on a nitride, are crowded as its other fragments are. No other solid has a surface of its own, so the model can miss the growth of an oxide that ends a real window. The cycles ended sooner only where they repeated exactly, or were very slow to integrate. Any others are marked as still changing if their deposit varied by over 5% plus 0.005 atoms a nm² in the last 30, unless they swing. A swing's mean can depend on the time steps. The metal and each calculated compound of the film's two elements can grow, with no barrier to nucleation or to mixing, though a bare metal atom reaches a compound only through its pure solid, and one atomic layer of the earlier film can react in each cycle, or in the whole of a reactant's run by itself. Many windows rest on that depth. Bare foreign adatoms that are under 1e-20 a site name no solid, unless the face also holds islands of them, or bare carbon chains. A gas whose solids weren't calculated is assumed to have another halide's vapour pressure: RuCl3 takes RuI3's. In rev-vdW-DF2 at 300 °C, 37 pairs of one metal's like chlorides, bromides and iodides, of which at least one was under 100 Pa, differed by a mean 0.8 powers of ten (6% of the free energy of vaporisation), and Mo's and Rh's fluorides by up to 4.", "crowding": "A fragment's binding weakens as in DFT's layers of it, or of one with the same two or more atoms other than H, and steeply beyond the densest, which a small cell can make too sharp for a large ligand. Any other, and NH3, is raised by the layer's spreading pressure times its van der Waals footprint, and if it's volatile by at most its binding. Any attraction in DFT's layers is left out, unless single atoms gather into islands. A gas with a calculated vapour pressure counts as volatile above 1e-4 Pa, a sharp switch that can itself start or stop the growth. Only this cycle's own layers lend their curves, so another cycle on this face may crowd the same fragment differently. A molecule that may lie on top of the layer takes almost no room, so one that evaporates slowly can pile up past a layer. A metal complex's saddle is raised as its reactants are, and any other by the mean of its two sides. There are no hydrogen bonds between unlike species, so NH3 and H2O are hindered too much. In 5678 of our rev-vdW-DF2 calculations of a fragment or a saddle in a layer of another, made after this rule was chosen, the mean rise was 0.52 eV, and 0.80 eV by this rule, whose mean error was 0.50 eV (77% of the rises' mean size). 40% of those layers were of O, CO, Cl or F, and 75% on pure metals. A full layer can jam, since a step's products need their whole size in it, which can give a false lack of growth. Growth can be very sensitive to those sizes: making one residue 7% smaller cut one cycle's a hundredfold, and giving fragments that differ only in H their own sizes, in place of one, moved some onsets by over 200 K, in several functionals alike. The model also assumes that H crowds only H, that bare metal atoms crowd only each other, that a co-reactant's own O, N, halogen, Si, B, Al or Zn species crowd only each other (but for O beside a halide or oxide precursor), and that all the rest crowd each other. In DFT's layers those groups do crowd each other. The assumption stands in for a real layer's defects and for reactions on top of it, so the groups' amounts can add up to more than a real face holds. One further run has a single group."}, "checks_against_measurements": ["This model missed our pass mark against published processes (70% of each outcome right, and temperatures within 50 K, better than guessing their median and 75% in order). So did an earlier version, whose cases guided its changes. It ran at its own doses, on flat faces, and is fitted to no case, but wasn't built blind to any. Growth counted, self-limited or not, at any temperature that the paper tried, unless one foreign solid stayed favoured. The figures are rev-vdW-DF2's. Its new cases are too few for a pass. Of 6 processes that grew the metal, it grew it in 3, but all of those are just old cases with one more dose. In 6 that grew an oxide or a nitride, it grew no metal, but nothing else either. For 7 precursors, its temperatures of decomposition were a mean 219 K from the published ones (42% of the absolute temperature; +162 K with its sign), or 120 K (23%; +40 K) if their carbon can become graphite, against 85 K for guessing their median. Many of the published ones are only upper bounds, and one is disputed. On the old cases, which are no test of the changes, it grew the metal in 19 of the 24 that did (RPBE in 4, and rev-vdW-DF2 in 2 if every adsorbate crowds every other), and wrongly in 3 of the 11 that didn't. It was off by 78 K (16%; +58 K) in 18 lowest reported temperatures of growth, against 47 K for guessing, and by 267 K (50%; +255 K) in 8 of decomposition, or 126 K (24%; +37 K) with graphite, against 86 K. Temperatures outside 50 to 650 °C count as those ends, and without graphite 9 of the 15 precursors didn't decompose below 650 °C. Most of the processes that grew the metal burn the ligands of Ru, Rh or Ir, and none confirms the model's growth from a chloride, or of a silicide or an aluminide.", "The model also missed our pass mark on published processes for Co, Cu, Ni, Pt, W and four nitrides, with no silicide or aluminide among them. They were listed beforehand, but the model was then changed after runs on closely related cycles, and a few weren't calculated. In rev-vdW-DF2 it grew the metal in 13 of 15 that did (7 if every adsorbate crowds every other, and 4 in RPBE), though two of those were only a Cu precursor's own decomposition. The count stayed at 13 until more of nitrogen's steps were added, which made it 14, but that came after these results had been seen, so the gain is no test. It grew the metal in just 2 of 12 more that had been set aside as poorer tests. It grew a conducting nitride in 2 of 10 that did, and only from 450 °C. Of 28 that gave an oxide, another nitride or nothing, it wrongly grew the conductor in 11 (4 with that crowding), and nothing in 14. With O₂ or O₃ as the only co-reactant, all 12 processes of Co, Cu, Ni and W really gave oxides, but it gave the metal in 7. It was off by a mean 122 K (23% of the absolute temperature; +89 K with its sign) in 11 lowest reported temperatures of growth, most of all on the nitrides, against 79 K for guessing their median. In 11 temperatures of decomposition, many only bounds and none on Cu or Ni, it was off by 264 K (51%; +264 K), or 135 K (26%; +84 K) with graphite, against 66 K. Those figures count as 650 °C the 2 that didn't grow below that, and the 7 that didn't decompose (1 with graphite).", "Against the tabulated enthalpies of 26 whole reactions of 12 precursors (halides, carbonyls and RuO₄), for each molecule of precursor, the mean absolute error was 1.57 eV (47% of the mean size) in rev-vdW-DF2, 1.59 (47%) in r²SCAN+rVV10, 1.94 (57%) in optB88-vdW and 1.76 (52%) in RPBE. Every one was too far uphill in every method, so the methods' spread doesn't show this error. VASP repeated three of them in all but RPBE, and was a further 0.05 to 0.36 eV uphill (2% to 13% of the error). In rev-vdW-DF2, 93 differences between them of over 0.3 eV (5.1 on average) were 15% off, and 95% had the right sign. So rev-vdW-DF2 missed our pass mark (0.5 eV and 15%). For 3 that burn two precursors' ligands, the mean absolute error was 5.53 eV (8.9% of the mean size) in rev-vdW-DF2, 4.46 (7.1%) in r²SCAN+rVV10, 5.67 (9.1%) in optB88-vdW and 4.88 (7.8%) in RPBE. So rev-vdW-DF2 missed our pass mark (the same).", "Against 15 barriers of small molecules on Ru, Rh, Ir and NiAl, derived from measurements (three are those of functionals that match molecular beams, one of them RPBE), the mean absolute error was 0.41 eV (46% of the mean size) in rev-vdW-DF2, 0.50 (55%) in r²SCAN+rVV10, 0.35 (39%) in optB88-vdW and 0.16 (18%) in RPBE. On average rev-vdW-DF2 put the 7 from the gas 0.56 eV (77%) too low, the 5 splittings on the surface 0.29 eV (31%) too low and the 3 recombinations 0.28 eV (22%) too high. In rev-vdW-DF2, 29 differences between them of over 0.2 eV (0.87 on average) were 58% off, and 86% had the right sign. So rev-vdW-DF2 missed our pass mark (0.2 eV and 25%, with differences under 50% off and 85% right in sign). RPBE met it. Trends between faces are barely tested. No measured case had a halogen, a precursor or a large ligand, or was on Mo or a silicide.", "Against 9 binding energies of H, O and small molecules on Ru, Rh and Ir, derived from measurements, the mean absolute error was 0.33 eV (29% of the mean size) in rev-vdW-DF2, 0.49 (43%) in r²SCAN+rVV10, 0.33 (29%) in optB88-vdW and 0.29 (25%) in RPBE. In rev-vdW-DF2, all of them were too strong. RPBE's error is mostly that of NH₃ and two alkanes, which it binds too weakly or not at all. In rev-vdW-DF2, 7 differences between them of over 0.2 eV (0.61 on average) were 25% off, and 100% had the right sign. So rev-vdW-DF2 missed our pass mark (0.2 eV and 25%, with differences under 50% off and 85% right in sign). Trends between faces are barely tested. No measured case had a halogen, a precursor or a large ligand, or was on Mo or a compound."], "this_network": {"fragments": 63, "steps": {"with a saddle": 84, "with no saddle on their lowest proposed path": 5, "with an estimated top": 3, "dropped, since a fragment of theirs falls apart by itself": 2}, "layers": 15}, "how_steps_are_given": "Each functional's list is the reaction energy and the barrier (electronic, in eV), and log10 of the rate constant per second at 200, 300 and 400 °C. All are for the bare face, and count from reactants that lie apart, so crowding changes them. A rate is the constant times each reactant's coverage, and a landing's is for one site at its dose's pressure. The bonds and the prefactor are rev-vdW-DF2's, and the prefactor goes with the electronic barrier at 300 °C. The lists of fastest steps rank only scissions, chosen transfers and desorption, and not additions or most other reverse steps, which may be faster.", "cycle": {"simulation": "rev-vdW-DF2's at 100 °C", "outcome": "unlimited growth, with solid C favoured", "its last cycle's balance for each Ru atom, to two figures, without traces but with side reactions, which an endless supply of gas can make huge": "1.1 Ru(CO)5(g) + 1.9 Al(CH3)2Cl(g) → 0.06 Ru2Al3(s) + 0.86 RuAl(s) + 0.45 Al(CH3)Cl2(g) + 0.21 AlCl3(g) + 1.9 C2H4(g) + 5.1 CO(g) + 1.5 H2(g) + 0.094 CH4(g)", "route": "One closed route along that cycle's net flows, for one unit of RuAl. Others run beside it, so its net reaction needn't be the balance. On balance this route takes up no H2.", "net": {"reaction": "Ru(CO)5(g) + 2 Al(CH3)2Cl(g) → RuAl(s) + Al(CH3)Cl2(g) + 3/2 C2H4(g) + 5 CO(g) + 3/2 H2(g)", "electronic energy, and free energy at 200, 300 and 400 °C with each gas at 1 bar, in eV": {"rev-vdW-DF2": [3.87, -0.16, -0.9, -1.62], "r²SCAN+rVV10": [4.16, 0.13, -0.61, -1.33], "optB88-vdW": [3.87, -0.17, -0.9, -1.63], "RPBE": [3.63, -0.4, -1.14, -1.87]}, "agreement": "The functionals agree on the sign at 300 °C, where they differ by up to 0.53 eV, or 60% of its mean size.", "by_other_methods": {"about": "Enthalpy at 298 K, partly from measurement. The gases and the solid's free atoms are in each method, in Gaussians, with rev-vdW-DF2's vibrations. The atoms condense by their elements' measured enthalpies of sublimation (CRC Handbook, 2000), and a compound forms from its elements in rev-vdW-DF2. It has no spin–orbit coupling, whose lowering of a heavy atom would put deposition further downhill. No rate or simulation uses it. Against the tabulated enthalpies of 12 reductions of gaseous halides and oxides by H₂, the mean absolute error was 0.46 eV (20% of the mean size) in ωB97M-V, 0.55 (23%) in ωB97M(2) and 0.35 (15%) in CCSD(T). So ωB97M-V missed our pass mark (0.5 eV and 15%). On the 26 reactions by which the slabs' methods were checked, the mean absolute error was 0.72 eV (21% of the mean size) in ωB97M-V, 0.85 (25%) in ωB97M(2) and 0.32 (9.4%) in CCSD(T). On the 3 that burn ligands, the mean absolute error was 1.68 eV (2.7% of the mean size) in ωB97M-V, 1.68 (2.7%) in ωB97M(2) and 0.32 (2.1%) in CCSD(T) (on the 1 that gave a value). No scored case had Rh or Ir.", "enthalpy_at_25_°C_eV": {"CCSD(T)": 2.15, "ωB97M-V": 1.95, "ωB97M(2)": 2.8}}}, "doses": [{"dose": "Ru(CO)5", "sum": "Ru(CO)5(g) + 4 CO* → Ru(CO)4* + 5 CO(g)", "steps": [{"step": "Ru(CO)5(g) → Ru(CO)5*", "rev-vdW-DF2": [-4.25, 0.0, 3.7, 3.7, 3.6], "r²SCAN+rVV10": [-4.86, 0.0, 3.7, 3.7, 3.6], "optB88-vdW": [-4.01, 0.0, 3.7, 3.7, 3.6], "RPBE": [-2.15, 0.0, 3.7, 3.7, 3.6]}, {"step": "Ru(CO)5* → Ru(CO)4* + CO*", "note": "Its lowest proposed path had no saddle. Any further barrier is the height of a pose on that path over the lowest one.", "rev-vdW-DF2": [-1.87, 0.0, 13.0, 13.1, 13.1], "r²SCAN+rVV10": [-2.16, 0.0, 13.0, 13.1, 13.1], "optB88-vdW": [-1.79, 0.0, 13.0, 13.1, 13.1], "RPBE": [-1.7, 0.0, 13.0, 13.1, 13.1], "log10_prefactor": 13.1}, {"step": "CO* → CO(g)", "times": "5", "rev-vdW-DF2": [2.26, 2.26, -7.7, -3.7, -0.9], "r²SCAN+rVV10": [2.42, 2.42, -9.4, -5.1, -2.1], "optB88-vdW": [2.2, 2.2, -7.1, -3.2, -0.5], "RPBE": [1.9, 1.9, -3.9, -0.5, 1.8], "log10_prefactor": 16.2}]}, {"dose": "Al(CH3)2Cl", "sum": "2 Al(CH3)2Cl(g) → Al(CH3)Cl2(g) + Al* + 3/2 C2H2* + 6 H*", "steps": [{"step": "Al(CH3)2Cl(g) → Al(CH3)2Cl*", "times": "2", "rev-vdW-DF2": [-1.94, 0.0, 4.7, 4.9, 4.8], "r²SCAN+rVV10": [-2.24, 0.0, 4.0, 4.8, 4.8], "optB88-vdW": [-1.89, 0.0, 4.5, 4.9, 4.8], "RPBE": [-0.85, 0.0, 4.9, 4.9, 4.8]}, {"step": "Al(CH3)2Cl* → Al(CH3)2* + Cl*", "times": "2", "note": "Its lowest proposed path had no saddle. Any further barrier is the height of a pose on that path over the lowest one.", "rev-vdW-DF2": [-0.09, 0.0, 13.0, 12.9, 12.8], "r²SCAN+rVV10": [-0.1, 0.0, 13.0, 13.1, 13.1], "optB88-vdW": [-0.02, 0.01, 12.5, 12.4, 12.4], "RPBE": [-0.02, 0.15, 11.0, 11.2, 11.4], "log10_prefactor": 12.9}, {"step": "Al(CH3)2* → Al(CH3)* + CH3*", "times": "2", "note": "Its lowest proposed path had no saddle. Any further barrier is the height of a pose on that path over the lowest one.", "rev-vdW-DF2": [-0.22, 0.0, 12.2, 12.2, 12.2], "r²SCAN+rVV10": [-0.26, 0.0, 12.2, 12.2, 12.2], "optB88-vdW": [-0.15, 0.0, 12.2, 12.2, 12.2], "RPBE": [-0.13, 0.0, 12.2, 12.2, 12.2], "log10_prefactor": 12.2}, {"step": "Al(CH3)* → Al* + CH3*", "rev-vdW-DF2": [0.32, 0.88, 2.7, 4.2, 5.3], "r²SCAN+rVV10": [0.33, 0.97, 1.7, 3.4, 4.7], "optB88-vdW": [0.43, 0.94, 2.0, 3.7, 4.9], "RPBE": [0.76, 1.21, -0.9, 1.3, 2.9], "bonds_at_the_saddle": "Al–C 2.45 Å", "log10_prefactor": 12.0}, {"step": "Al(CH3)* + Cl* → Al(CH3)Cl*", "rev-vdW-DF2": [0.1, 0.18, 10.5, 10.9, 11.1], "r²SCAN+rVV10": [0.11, 0.2, 10.2, 10.6, 10.9], "optB88-vdW": [0.05, 0.14, 10.9, 11.2, 11.4], "RPBE": [-0.01, 0.11, 11.3, 11.5, 11.6], "bonds_at_the_saddle": "Al–Cl 2.59 Å", "log10_prefactor": 12.4}, {"step": "Al(CH3)Cl* + Cl* → Al(CH3)Cl2*", "rev-vdW-DF2": [0.02, 0.14, 10.7, 10.9, 11.1], "r²SCAN+rVV10": [0.03, 0.1, 11.2, 11.3, 11.4], "optB88-vdW": [-0.05, 0.1, 11.2, 11.3, 11.4], "RPBE": [-0.02, 0.22, 9.9, 10.3, 10.6], "bonds_at_the_saddle": "Al–Cl 2.36 Å", "log10_prefactor": 12.2}, {"step": "Al(CH3)Cl2* → Al(CH3)Cl2(g)", "rev-vdW-DF2": [2.13, 2.13, -4.7, -1.0, 1.7], "r²SCAN+rVV10": [2.42, 2.42, -7.8, -3.5, -0.5], "optB88-vdW": [2.11, 2.11, -4.5, -0.8, 1.8], "RPBE": [1.07, 1.07, 6.6, 8.4, 9.6], "log10_prefactor": 17.8}, {"step": "CH3* → CH2* + H*", "times": "3", "rev-vdW-DF2": [-0.27, 0.3, 10.8, 11.2, 11.5], "r²SCAN+rVV10": [-0.37, 0.31, 10.6, 11.1, 11.4], "optB88-vdW": [-0.24, 0.33, 10.4, 10.9, 11.2], "RPBE": [-0.24, 0.32, 10.6, 11.1, 11.4], "bonds_at_the_saddle": "C–H 1.59 Å", "log10_prefactor": 13.8}, {"step": "CH2* → CH* + H*", "times": "3", "rev-vdW-DF2": [-0.67, 0.2, 11.9, 12.1, 12.3], "r²SCAN+rVV10": [-0.82, 0.18, 12.1, 12.3, 12.4], "optB88-vdW": [-0.6, 0.26, 11.2, 11.5, 11.8], "RPBE": [-0.61, 0.24, 11.5, 11.7, 12.0], "bonds_at_the_saddle": "C–H 1.40 Å", "log10_prefactor": 13.9}, {"step": "2 CH* → C2H2*", "times": "3/2", "rev-vdW-DF2": [0.08, 1.38, -2.6, 0.0, 1.8], "r²SCAN+rVV10": [0.22, 1.51, -4.0, -1.2, 0.8], "optB88-vdW": [0.03, 1.34, -2.1, 0.4, 2.2], "RPBE": [0.1, 1.41, -2.9, -0.3, 1.6], "bonds_at_the_saddle": "C–C 2.08 Å", "log10_prefactor": 12.1}]}, {"dose": "H2", "sum": "Ru(CO)4* + Al* + 3/2 C2H2* + 6 H* → RuAl(s) + 3/2 C2H4(g) + 3/2 H2(g) + 4 CO*", "steps": [{"step": "Ru(CO)4* → Ru(CO)3* + CO*, with no saddle by assumption", "note": "Many starts of Ru(CO)4* fell apart as they relaxed on the learned potential PET-MAD, so the simulation lets it split and rejoin with no saddle, beside any path that has one. DFT didn't test that.", "reaction_energy_eV": {"rev-vdW-DF2": 0.12, "r²SCAN+rVV10": 0.25, "optB88-vdW": 0.1, "RPBE": -0.12}}, {"step": "Ru(CO)3* → Ru(CO)2* + CO*", "rev-vdW-DF2": [-0.23, 0.09, 11.9, 12.0, 12.2], "r²SCAN+rVV10": [-0.16, 0.09, 11.8, 12.0, 12.1], "optB88-vdW": [-0.3, 0.06, 12.2, 12.3, 12.4], "RPBE": [-0.45, 0.07, 12.0, 12.1, 12.2], "bonds_at_the_saddle": "Ru–C 2.35 Å", "log10_prefactor": 12.8}, {"step": "Ru(CO)2* → Ru(CO)* + CO*", "rev-vdW-DF2": [0.37, 0.37, 9.3, 10.0, 10.5], "r²SCAN+rVV10": [0.47, 0.47, 8.8, 9.6, 10.2], "optB88-vdW": [0.3, 0.3, 10.0, 10.6, 11.0], "RPBE": [0.12, 0.19, 11.2, 11.6, 11.9], "bonds_at_the_saddle": "Ru–C 3.16 Å", "log10_prefactor": 13.3}, {"step": "Ru(CO)* → Ru* + CO*", "note": "Its lowest proposed path had no saddle. Any further barrier is the height of a pose on that path over the lowest one.", "rev-vdW-DF2": [-0.49, 0.0, 13.0, 13.1, 13.1], "r²SCAN+rVV10": [-0.41, 0.0, 13.0, 13.1, 13.1], "optB88-vdW": [-0.53, 0.0, 13.0, 13.1, 13.1], "RPBE": [-0.58, 0.0, 13.0, 13.1, 13.1], "log10_prefactor": 13.1}, {"step": "C2H2* + H* → CH2CH*", "times": "3/2", "rev-vdW-DF2": [0.78, 1.2, -0.5, 1.9, 3.5], "r²SCAN+rVV10": [0.97, 1.29, -1.4, 1.1, 2.9], "optB88-vdW": [0.71, 1.17, -0.2, 2.1, 3.7], "RPBE": [0.62, 1.13, 0.2, 2.5, 4.0], "bonds_at_the_saddle": "C–H 1.16 Å", "log10_prefactor": 12.4}, {"step": "CH2CH* + H* → C2H4*", "times": "3/2", "rev-vdW-DF2": [0.19, 0.45, 8.2, 9.1, 9.7], "r²SCAN+rVV10": [0.29, 0.55, 7.1, 8.2, 8.9], "optB88-vdW": [0.14, 0.45, 8.2, 9.1, 9.7], "RPBE": [0.13, 0.44, 8.3, 9.2, 9.8], "bonds_at_the_saddle": "C–H 1.58 Å", "log10_prefactor": 13.0}, {"step": "C2H4* → C2H4(g)", "times": "3/2", "rev-vdW-DF2": [1.37, 1.37, 2.3, 4.8, 6.5], "r²SCAN+rVV10": [1.56, 1.56, 0.3, 3.1, 5.1], "optB88-vdW": [1.26, 1.26, 3.5, 5.8, 7.3], "RPBE": [0.63, 0.63, 10.2, 11.3, 12.0], "log10_prefactor": 16.8}, {"step": "2 H* → H2*, with no saddle by assumption", "times": "3/2", "note": "Many starts of H2* fell apart as they relaxed on the learned potential PET-MAD, so the simulation lets it split and rejoin with no saddle, beside any path that has one. DFT didn't test that.", "reaction_energy_eV": {"rev-vdW-DF2": 0.52, "r²SCAN+rVV10": 0.66, "optB88-vdW": 0.5, "RPBE": 0.49}}, {"step": "H2* → H2(g)", "times": "3/2", "rev-vdW-DF2": [0.78, 0.78, 6.4, 7.8, 8.7], "r²SCAN+rVV10": [0.94, 0.94, 4.7, 6.4, 7.5], "optB88-vdW": [0.69, 0.69, 7.4, 8.6, 9.4], "RPBE": [0.56, 0.56, 8.7, 9.7, 10.4], "log10_prefactor": 14.7}, {"step": "Ru* → Ru(s)", "reaction_energy_eV": {"rev-vdW-DF2": -1.53, "r²SCAN+rVV10": -1.58, "optB88-vdW": -1.46, "RPBE": -1.42}}, {"step": "Ru(s) + Al* → RuAl(s)", "reaction_energy_eV": {"rev-vdW-DF2": -0.38, "r²SCAN+rVV10": -0.54, "optB88-vdW": -0.37, "RPBE": -0.63}}]}]}, "competing_reactions": {"fastest_steps_of_each_reactant_and_ligand": {"Ru(CO)5*": [{"step": "Ru(CO)5* → Ru(CO)4* + CO*", "values": "as above"}, {"step": "Ru(CO)5* → Ru(CO)3* + 2 CO*, with no saddle by assumption", "note": "Many starts of Ru(CO)5* fell apart as they relaxed on the learned potential PET-MAD, so the simulation lets it split and rejoin with no saddle, beside any path that has one. DFT didn't test that.", "reaction_energy_eV": {"rev-vdW-DF2": -1.75, "r²SCAN+rVV10": -1.91, "optB88-vdW": -1.69, "RPBE": -1.82}}, {"step": "Ru(CO)5* → Ru(CO)5(g)", "rev-vdW-DF2": [4.25, 4.25, -26.0, -18.1, -12.6], "r²SCAN+rVV10": [4.86, 4.86, -32.6, -23.5, -17.2], "optB88-vdW": [4.01, 4.01, -23.4, -16.0, -10.8], "RPBE": [2.15, 2.15, -3.7, 0.3, 3.1], "log10_prefactor": 19.2}], "Al(CH3)2Cl*": [{"step": "Al(CH3)2Cl* → Al(CH3)2* + Cl*", "values": "as above"}, {"step": "Al(CH3)2Cl* → Al(CH3)Cl* + CH3*", "rev-vdW-DF2": [-0.22, 0.09, 11.9, 12.0, 12.1], "r²SCAN+rVV10": [-0.26, 0.11, 11.6, 11.8, 11.9], "optB88-vdW": [-0.12, 0.11, 11.6, 11.8, 11.9], "RPBE": [-0.16, 0.12, 11.5, 11.7, 11.8], "bonds_at_the_saddle": "Al–C 2.32 Å", "log10_prefactor": 12.8}, {"step": "Al(CH3)2Cl* → Al(CH3)2Cl(g)", "rev-vdW-DF2": [1.94, 1.94, -2.1, 1.4, 3.7], "r²SCAN+rVV10": [2.24, 2.24, -5.3, -1.3, 1.5], "optB88-vdW": [1.89, 1.89, -1.6, 1.8, 4.1], "RPBE": [0.85, 0.85, 9.5, 10.9, 11.9], "log10_prefactor": 18.4}], "H2*": [{"step": "H2* → 2 H*", "rev-vdW-DF2": [-0.52, 0.02, 13.0, 13.1, 13.1], "r²SCAN+rVV10": [-0.66, 0.01, 13.0, 13.1, 13.1], "optB88-vdW": [-0.5, 0.03, 13.0, 13.1, 13.1], "RPBE": [-0.49, 0.02, 13.0, 13.1, 13.1], "bonds_at_the_saddle": "H–H 1.18 Å", "log10_prefactor": 13.2}, {"step": "H2* → H2(g)", "values": "as above"}], "CO*": [{"step": "CO* → C* + O*", "rev-vdW-DF2": [-0.01, 1.72, -5.9, -2.8, -0.6], "r²SCAN+rVV10": [-0.24, 1.76, -6.2, -3.1, -0.8], "optB88-vdW": [0.01, 1.74, -6.1, -3.0, -0.8], "RPBE": [0.45, 2.13, -10.2, -6.3, -3.6], "bonds_at_the_saddle": "C–O 1.71 Å", "log10_prefactor": 12.4}, {"step": "CO* → CO(g)", "values": "as above"}], "CH3*": [{"step": "CH3* → CH2* + H*", "values": "as above"}, {"step": "CH3* → CH3(g)", "rev-vdW-DF2": [2.2, 2.2, -6.2, -2.2, 0.5], "r²SCAN+rVV10": [2.17, 2.17, -5.8, -1.9, 0.8], "optB88-vdW": [2.08, 2.08, -4.8, -1.1, 1.5], "RPBE": [1.58, 1.58, 0.4, 3.2, 5.2], "log10_prefactor": 17.1}]}, "the_precursor_alone": {"about": "One dose and purge of the precursor on the clean face at 400 °C, in rev-vdW-DF2's simulation.", "gases_given_off_less_taken_up_per_nm2": {"CO(g)": 650000, "Ru(CO)5(g)": -130000, "CO2(g)": 0.083}, "left_on_each_nm2": {"C*": 1.7, "O*": 1.6, "CO*": 1.4, "Al*": 0.14}, "one_of_its_routes": "Ru(CO)5(g) → Ru(s) + 5 CO(g)", "steps": [{"step": "Ru(CO)5(g) → Ru(CO)5*", "values": "as above"}, {"step": "Ru(CO)5* → Ru(CO)3* + 2 CO*, with no saddle by assumption", "values": "as above"}, {"step": "Ru(CO)3* → Ru(CO)2* + CO*", "values": "as above"}, {"step": "Ru(CO)2* → Ru(CO)* + CO*", "values": "as above"}, {"step": "Ru(CO)* → Ru* + CO*", "values": "as above"}, {"step": "CO* → CO(g)", "times": "5", "values": "as above"}, {"step": "Ru* → Ru(s)", "values": "as above"}]}, "by_thermodynamics": {"about": "Each reactant's most favourable overall reaction by itself or with the film, whatever its rate, among the calculated solids and this network's gases, by rev-vdW-DF2's free energy at 300 °C.", "Ru(CO)5": {"reaction": "10/3 RuAl(s) + Ru(CO)5(g) → 5/3 Al2O3(s) + 13/3 Ru(s) + 5 C(s)", "electronic energy, and free energy at 200, 300 and 400 °C with each gas at 1 bar, in eV": {"rev-vdW-DF2": [-15.84, -13.68, -13.25, -12.81], "r²SCAN+rVV10": [-16.92, -14.76, -14.33, -13.89], "optB88-vdW": [-16.55, -14.39, -13.96, -13.52], "RPBE": [-11.03, -8.86, -8.43, -8.0]}, "agreement": "The functionals agree on the sign at 300 °C, where they differ by up to 5.90 eV, or 47% of its mean size."}, "Al(CH3)2Cl": {"reaction": "4/3 RuAl(s) + Al(CH3)2Cl(g) → 2/3 Ru2Al3(s) + 1/3 AlCl3(s) + 1/2 C(s) + 3/2 CH4(g)", "electronic energy, and free energy at 200, 300 and 400 °C with each gas at 1 bar, in eV": {"rev-vdW-DF2": [-1.63, -1.45, -1.41, -1.38], "r²SCAN+rVV10": [-1.81, -1.62, -1.59, -1.55], "optB88-vdW": [-1.58, -1.39, -1.36, -1.32], "RPBE": [-1.16, -0.98, -0.95, -0.91]}, "agreement": "The functionals agree on the sign at 300 °C, where they differ by up to 0.64 eV, or 48% of its mean size."}, "H2": "none"}, "decomposition_in_the_gas": {"method": "Single points in Gaussian bases in our DFT code, on PBE0-D3(BJ) structures, for the single steps that a search with the learned potential OrbMol-v2 found likeliest. Saddles have transition-state theory's rates, and bonds that break without one a ceiling, from rejoining at every collision. The rates are for 10 Pa of the vapour in 100 Pa of N2, and are forward ones alone, so less is lost where the products rejoin. Surfaces, chains and routes of several steps aren't counted, and can be far faster. Against 5 measured rates of silanes' and aluminium alkyls' eliminations at high pressure, the rates were off by a mean factor of 18.1 in ωB97M-V, 19.8 in PBE0-D3(BJ) and 86.0 in r²SCAN-D4. As free-energy barriers, in ωB97M-V, 8 differences between them of over 0.2 eV (0.68 on average) were 29% off, and 100% had the right sign. So ωB97M-V missed our pass mark (tenfold, with differences under 50% off and 85% right in sign). No transition metal's rate was checked, nor the slowing at low pressure. These rates aren't in the simulation.", "Ru(CO)5": {"fastest_at_400_°C": "Ru(CO)5 → Ru(CO)4 + CO", "log10 of a ceiling on the calculated channels' forward rate per second at 200, 300 and 400 °C": {"ωB97M-V": [3.6, 5.0, 5.8], "PBE0-D3(BJ)": [2.6, 4.4, 5.4], "r²SCAN-D4": [2.2, 4.2, 5.2], "ωB97M(2)": [2.8, 4.5, 5.4], "CCSD(T)": [3.7, 5.1, 5.8]}}, "Al(CH3)2Cl": {"fastest_at_400_°C": "Al(CH3)2Cl → Al(CH3)Cl + CH3", "doubts": ["Some of these results are doubtful; see the notes after them."], "log10 of a ceiling on the calculated channels' forward rate per second at 200, 300 and 400 °C": {"ωB97M-V": [-21.8, -14.8, -9.9], "PBE0-D3(BJ)": [-19.4, -12.7, -8.2], "r²SCAN-D4": [-18.0, -11.5, -7.2], "ωB97M(2)": [-21.3, -14.4, -9.6], "CCSD(T)": [-20.6, -13.8, -9.1]}, "notes_on_the_results": {"doubts": ["The splitting of Al2(CH3)4Cl2 isn't counted as decomposition. In ωB97M-V, 0.942% of the formula units in 10 Pa are single Al(CH3)2Cl at 100 °C, and 100% at 400 °C. The total lacks their reactions with each other, and the oligomers' own channels."]}}, "H2": {"fastest_at_400_°C": "H2 → 2 H", "log10 of a ceiling on the calculated channels' forward rate per second at 200, 300 and 400 °C": {"ωB97M-V": [-39.8, -31.6, -25.8], "PBE0-D3(BJ)": [-38.0, -30.1, -24.5], "r²SCAN-D4": [-39.4, -31.3, -25.6], "ωB97M(2)": [-39.8, -31.6, -25.8], "CCSD(T)": [-40.2, -31.9, -26.1]}}}}, "simulated_growth": {"about": "Simulated every 25 °C. Growth is the metal's atoms a nm² in the last cycle, and counts from 0.15. It's unlimited, as in chemical vapour deposition, if it's over 30 or if a dose of the precursor by itself still deposits over a quarter as much after 200 to 1,900 s of it, on the shared steps, which lack any traps or routes that this cycle's add. That deposit may then still be changing, by tenfold or more. What one reactant deposits otherwise is named at about that share, and etching is a net loss of the metal. Such rates assume an endless supply of gas. Self-limited growth needn't be saturated, since the cycle may clear the residues that stop a reactant by itself. A window is where growth is self-limited, the metal's share of the deposit is within 9 at.% of the film's, the precursor doesn't go on depositing with its residues, and no foreign solid is named. One is named only if it's favoured at the end of every dose (in unlimited growth, of the precursor's), among the elements and the incomplete set of compounds, nearly all binary, that were calculated. The face also has to hold over one atom a nm² of each of its foreign elements, even if only in whole ligands, so a solid may be favoured within a window too. Of several, the one that gains most for each of its atoms is named, though another may be more stable. Where the cycles swing, and no solid passes that test in all of them, one that passes it in over half of them is named. All four functionals put every checked deposition from a halide, a carbonyl or RuO4 too far uphill, by about half of its enthalpy's mean size, so a lack of growth, or etching, may be false even where they agree.", "doubt": "Any metal from the precursor by itself grows at this compound face's rates, though it would soon cover the face, so such growth may be false. The precursor's carbon has no sink in the model's main runs, so any that stays shuts the face, and limits the growth by assumption. A lack of deposition by the precursor alone, or a window's upper end, is therefore no sign that it's stable. In the other limit, if its carbon can also become graphite with no barrier, which may be too easy, the precursor alone first goes on depositing at 125 °C in rev-vdW-DF2. Only bare C atoms and chains become graphite, so any other fragments can jam the face, and delay that by over 100 K. At 225 and 275 °C in RPBE the cycles don't settle, but swing, and their mean is given. Such swings need the model's uniform layer, and may not be real.", "rev-vdW-DF2": {"°C": [100, 200, 250, 300, 400], "Ru in a cycle": [0.19, 2.7, 50, 1100, 15000, 120000, 130000], "Al in a cycle": [0.2, 3.5, 68, 1300, 16000, 120000, 150000], "Ru from the precursor alone, with no sink for its carbon": [0.12, 3.1, 54, 1200, 15000, 110000, 130000], "Ru from the precursor alone, if its residues can form solids, and its carbon graphite, with no barrier": [0.12, 3.1, 54, 1200, 15000, 120000, 130000], "still_changing_in_the_last_cycle": "100 °C", "C left in broken ligands by its first dose": [0, 0, 0, 0, 0.007, 0.2], "at_75_°C_where_the_cycles_give_no_growth": {"left_on_each_nm2": {"H*": 7.9, "AlH2(CH3)*": 7.3, "C2H2*": 3.4, "Ru(CO)4*": 1.2}, "most_limiting_step": "CO* → CO(g), in the dose and purge of Ru(CO)5. Its barrier on the bare face is 2.26 eV. Made ten times faster both ways, it raises the growth a few cycles later from 0.0087 to 0.035, the most of 4 tried that pile up no residue. Over the last 20 of 200 more cycles the mean growth is 0.039 with that haste, and 0.0088 without."}}, "r²SCAN+rVV10": {"°C": [100, 200, 250, 300, 400], "Ru in a cycle": [0, 1.8, 3.2, 36, 580, 6400, 50000], "Al in a cycle": [0, 0.54, 3.9, 56, 880, 9000, 60000], "Ru from the precursor alone, with no sink for its carbon": [0, 0.28, 2.7, 35, 580, 6400], "Ru from the precursor alone, if its residues can form solids, and its carbon graphite, with no barrier": [0, 0.28, 2.7, 35, 580, 6600, 51000], "earlier_cycles_that_did_grow_where_the_last_doesn't,_if_ten_or_more": {"125 °C": 15}, "C left in broken ligands by its first dose": [0, 0, 0, 0, 0, 0.051, 0.74], "at_125_°C_where_the_cycles_give_no_growth": {"left_on_each_nm2": {"H*": 7.9, "AlH2(CH3)*": 7.6, "Ru(CO)4*": 2.1, "AlH(CH3)*": 0.32}, "most_limiting_step": "CO* → CO(g), in the dose and purge of Ru(CO)5. Its barrier on the bare face is 2.42 eV. Made ten times faster both ways, it raises the growth a few cycles later from 0.13 to 0.35, the most of 19 tried that pile up no residue. Over the last 20 of 200 more cycles the mean growth is 0.35 with that haste, and 0.13 without."}}, "optB88-vdW": {"outcomes": {"50 to 75 °C": "no growth of RuAl, with solid Al2O3 favoured", "100 to 550 °C": "unlimited growth, with solid C favoured"}, "°C": [100, 200, 250, 300, 400], "Ru in a cycle": [0.44, 10, 320, 62000, 140000, 130000], "Al in a cycle": [0.44, 11, 330, 140000, 140000], "Ru from the precursor alone, with no sink for its carbon": [0.46, 12, 360, 6400, 62000, 140000, 130000], "Ru from the precursor alone, if its residues can form solids, and its carbon graphite, with no barrier": [0.46, 12, 360, 6400, 62000, 140000, 130000], "C left in broken ligands by its first dose": [0, 0, 0, 0, 0.0061, 0.26, 1.1], "at_75_°C_where_the_cycles_give_no_growth": {"left_on_each_nm2": {"H*": 7.8, "AlH2(CH3)*": 6.5, "C2H2*": 3.7, "AlH(CH3)*": 1.3}, "most_limiting_step": "CO* → CO(g), in the dose and purge of Ru(CO)5. Its barrier on the bare face is 2.20 eV. Made ten times faster both ways, it raises the growth a few cycles later from 0.1 to 0.32, the most of 20 tried that pile up no residue. Over the last 20 of 200 more cycles the mean growth is 0.26 with that haste, and 0.096 without."}}, "RPBE": {"outcomes": {"50 to 175 °C": "unlimited growth, off the film's composition, with solid C favoured", "200 to 250 °C": "unlimited growth, with solid C favoured", "275 to 525 °C": "unlimited growth, off the film's composition, with solid C favoured"}, "°C": [100, 200, 250, 300, 400], "Ru in a cycle": [180, 5900, 32000, 74000], "Ru from the precursor alone, with no sink for its carbon": [24, 370, 1800, 8000, 30000, 95000, 130000], "Ru from the precursor alone, if its residues can form solids, and its carbon graphite, with no barrier": [24, 370, 1800, 8000, 30000, 95000, 130000], "still_changing_in_the_last_cycle": "200 °C", "where_the_layer_swings_from_cycle_to_cycle_so_that_the_last_ones'_mean_is_given": "225 and 275 °C", "C left in broken ligands by its first dose": [0, 0, 0, 0, 0, 0, 0]}, "rev-vdW-DF2, if every adsorbate crowds every other": {"50 to 75 °C": "no growth of RuAl, with solid Al2O3 favoured", "100 to 125 °C": "unlimited growth, off the film's composition, with solid Al2O3 favoured", "150 to 650 °C": "unlimited growth, off the film's composition, with solid C favoured"}}, "one_simulated_cycle": {"about": "Cycle 100 of rev-vdW-DF2's simulation at 100 °C, on each nm². Only the largest amounts are given.", "doses": [{"dose": "Ru(CO)5", "gases_given_off_less_taken_up": {"CO(g)": 0.86, "H2(g)": 0.3, "Ru(CO)5(g)": -0.25, "C2H4(g)": 0.023, "C2H2(g)": 0.0067}, "left_after_its_purge": {"H*": 7.9, "Al*": 7.8, "C2H2*": 3.8, "AlH2(CH3)*": 3.4, "AlH2Cl*": 2.5, "Ru(CO)4*": 1.1}, "change_in_solids": {"RuAl(s)": 0.038}}, {"dose": "Al(CH3)2Cl", "gases_given_off_less_taken_up": {"H2(g)": 0.55, "Al(CH3)2Cl(g)": -0.35, "CO(g)": 0.092, "Al(CH3)Cl2(g)": 0.085, "Ru(CO)5(g)": 0.049, "AlCl3(g)": 0.041, "C2H4(g)": 0.031}, "left_after_its_purge": {"Al*": 7.9, "H*": 7.9, "C2H2*": 4.1, "AlH2(CH3)*": 3.4, "AlH2Cl*": 2.5, "Ru(CO)4*": 1.0}, "change_in_solids": {"RuAl(s)": -0.055, "Ru2Al3(s)": 0.043}}, {"dose": "H2", "gases_given_off_less_taken_up": {"H2(g)": -0.55, "C2H4(g)": 0.3, "CO(g)": 0.022, "CH4(g)": 0.016}, "left_after_its_purge": {"H*": 7.9, "Al*": 7.9, "C2H2*": 3.8, "AlH2(CH3)*": 3.5, "AlH2Cl*": 2.8, "Ru(CO)4*": 0.99}, "change_in_solids": {"RuAl(s)": 0.18, "Ru2Al3(s)": -0.032}}], "atoms_still_piling_up_in_each_cycle": {"Cl": 0.062, "O": 0.043, "Al": 0.024}}, "simulated_window_up_to_400_°C": {"rev-vdW-DF2": "none", "r²SCAN+rVV10": "none", "optB88-vdW": "none", "RPBE": "none", "agreement": "No functional has one.", "rev-vdW-DF2, if every adsorbate crowds every other": "none", "rev-vdW-DF2, if a metal atom can join or leave the film with one halogen, as at a kink": "none", "self-limited growth, without the window's other conditions": {"rev-vdW-DF2": "none", "r²SCAN+rVV10": "150 °C", "optB88-vdW": "none", "RPBE": "none"}}}